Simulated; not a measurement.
{"formula": "Y8SiSe3S4", "space_group": "R-3m", "property": "optical response and colour of a metal", "method": {"name": "r²SCAN", "program": "dft", "known_error": "In our tests on 21 metals, its reflectance near 633 nm missed the measured one by 4 percentage points in the median, but by 19 to 28 in copper, TiN and AuAl₂, and in an earlier test by 38 in VN."}, "notes": ["The spectrum is that of independent particles, without local fields or spin–orbit coupling. The free electrons' damping isn't calculated, but taken as 0.1 eV. The transitions between bands are smeared by 0.1 eV, and their lifetimes, which would smooth peaks and dips, are left out.", "A reflectance is a flat surface's at normal incidence, and the colour is that of its mirror reflection in daylight. They and ε are means over polarisations. The film is free-standing and has that mean ε, and the sunlight is AM1.5G. The sphere is far smaller than the wavelength, and a value for a range is a mean over photon energy.", "The lowest plasmon is taken as the first energy at which ε₁ rises through zero with an ε₂ under 2, or under 5 if that zero is sharp. The strongest peak of energy loss can lie far higher. Over 8 eV ε₁ often grazes zero, so the plasmon can be many eV wide, and another zero could have counted. Its energy hasn't been tested against measurement."], "structure": {"cell": {"a": 8.013, "c": 19.603}, "sites": [["Y", "6c", 0, 0, 0.2426], ["Y", "18h", 0.1602, 0.8398, 0.0861], ["Si", "3a", 0, 0, 0], ["Se", "9e", 0.5, 0, 0], ["S", "3b", 0, 0, 0.5], ["S", "9d", 0.5, 0, 0.5]], "relaxed_in": "r²SCAN", "starting_structure": "a calculated one from the Alexandria database"}, "values": {"unscreened_plasma_energy_of_free_electrons_eV": 3.8, "least_unscreened_plasma_energy_over_polarisations_eV": 3.6, "polarisation_of_plasmon_and_onset": "none, as they are those of the mean ε", "lowest_plasmon_eV": 17.2, "interband_onset_eV": null, "reflectance_percent": {"450 nm": 21, "550 nm": 28, "633 nm": 36, "650 nm": 43}, "permittivity_at_633_nm": {"ε1": -1.3, "ε2": 3.6}, "interband_ε2": {"0.5 eV": 52, "0.75 eV": 37, "1 eV": 13, "1.25 eV": 6.3, "1.5 eV": 4.6, "2 eV": 3.5, "3 eV": 4.2, "5 eV": 5.2}, "plasmonic_quality_−ε1/ε2_at_633_nm": 0.37, "colour_CIELAB": {"L*": 60, "a*": 2, "b*": 10, "C*": 11}, "sunlight_absorbed_by_an_opaque_piece_percent": 45, "daylight_through_a_10_nm_film_percent": 63, "width_of_hyperbolic_range_eV": 0.0, "absorption_of_a_small_sphere_in_water_um2_per_um3": {"400 to 700 nm": 33, "700 to 1350 nm": 14}, "mean_interband_ε2_from_800_to_2500_nm": 21}, "ground_state": {"method": "r²SCAN", "program": "dft", "energy_above_hull_meV_per_atom": 11, "magnetic_order": "none"}, "notes_on_the_results": {"notes": ["The free electrons' plasma energy is 3.80 eV (3.9 across c and 3.6 along c). The mean ε₁ first rises through zero at 2.09 eV, but with an ε₂ of 4.1 that is too damped to count as a plasmon. With such a loss a zero counts only if its width is under a fifth of its energy, and this one's width is 1.19 eV. The lowest zero that is sharp, or has little loss, is the plasmon at 17.20 eV.", "Up to 8 eV, the mean ε₂ of the transitions between bands has local peaks of 4.8 at 2.4 eV and 7.7 at 5.8 eV. It is already over 1 at 0.3 eV, the lowest energy that is looked at, so no onset is given. A clear window, in which it stays under 1 just above the plasmon, is looked for only where the plasmon lies under 5 eV.", "At 633 nm, depending on the polarisation, it reflects 34% across c and 41% along c, a contrast of 7 points.", "Between 0.5 and 5 eV, a small sphere of it in water absorbs with its most prominent peak at 1.83 eV, where its cross-section for each volume is 55 μm² per μm³ and ε is −3.0 + 3.3i for the polarisation that absorbs most. The sphere's plasmon needs ε₁ near −3.5 and a small ε₂."]}, "run_times": {"this_property": ["r²SCAN single point with independent-particle optics (16 atoms, 6×6×6 k-mesh, 225 bands, k·p interpolation between the k-points): 3.2 min on 4 vCPUs (AMD EPYC)."]}}